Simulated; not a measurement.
{"formula": "HfRhIrIn", "space_group": "I-4m2", "property": "orbital make-up of the electronic states", "method": {"name": "r²SCAN, with Löwdin's projections of the states", "program": "our DFT code", "known_error": "In our tests on 61 crystals, our DFT code and VASP agreed within 0.05 eV on a centre and 1 point on a share nine times in ten, but another choice of orbitals often changes a share by 10 to 60% of itself, and typically moves a centre by 0.1 eV, or by 0.3 for an early metal's d and 0.7 for a metal's p."}, "notes": ["Our DFT code projects the states on free atoms' orbitals, made orthogonal by Löwdin's method, and our own script averages over energy, so counts and shares are approximate.", "A shell's centre is the mean energy of the middle 80% of its filled states, over all its element's atoms, and its marks are the means around their 10% and 90% points. Its count includes its share of the bonds, so a formally empty shell has one too.", "Energies are from the Fermi level, and states are counted down to −12 eV, or −17 for Hf 5d, In 5s and In 5p. A shell may have gaps between its marks, so its centre is a mean and needn't be a level. Weight in a distant band can pull a mark far out, and the centre too.", "Densities of states are of both spins, and are converged to about 5%, except beside narrow peaks and in dips. Those at the Fermi level are averaged over about 0.1 eV, so beside a steep edge they take in its tail.", "The rest of the states lies in shells that aren't named, such as most elements' outer s, or in no orbital, as between the atoms. Most metals' empty p shells aren't projected on, so their neighbours' counts and shares take in part of that weight.", "These states are calculated without spin–orbit coupling, which would split Hf 5d, In 5p and Ir 5d."], "structure": {"cell": {"a": 4.34, "c": 7.114}, "sites": [["Hf", "2a", 0, 0, 0], ["Rh", "2c", 0, 0.5, 0.25], ["Ir", "2d", 0, 0.5, 0.75], ["In", "2b", 0, 0, 0.5]], "relaxed_in": "r²SCAN", "starting_structure": "a calculated one from the Open Quantum Materials Database"}, "values": {"filled_shells": {"Hf 5d": {"electrons_per_atom": 2.9, "centre_eV": -3.34, "lower_mark_eV": -6.2, "upper_mark_eV": -1.0}, "Rh 4d": {"electrons_per_atom": 8.4, "centre_eV": -2.87, "lower_mark_eV": -4.7, "upper_mark_eV": -1.5}, "Ir 5d": {"electrons_per_atom": 8.0, "centre_eV": -3.09, "lower_mark_eV": -4.8, "upper_mark_eV": -1.5}, "In 5s": {"electrons_per_atom": 1.1, "centre_eV": -7.04, "lower_mark_eV": -8.8, "upper_mark_eV": -2.1}, "In 5p": {"electrons_per_atom": 2.3, "centre_eV": -3.95, "lower_mark_eV": -6.4, "upper_mark_eV": -1.0}}, "states_at_the_fermi_level_per_eV_per_atom": 0.23, "mean_states_per_eV_per_atom_in_ranges_from_the_fermi_level": {"−1.5 to 0 eV": 0.43, "−0.3 to 0 eV": 0.23, "0 to 0.3 eV": 0.25, "0 to 1.5 eV": 0.5}, "shares_at_the_fermi_level_percent": {"Hf 5d": 28, "Rh 4d": 25, "Ir 5d": 20, "In 5p": 17, "In 5s": 2, "the rest": 9}, "states_at_the_fermi_level_per_eV_per_atom_of_its_element": {"Hf 5d": 0.26, "Rh 4d": 0.23, "Ir 5d": 0.18, "In 5s": 0.019, "In 5p": 0.15}}, "ground_state": {"method": "r²SCAN", "program": "our DFT code", "energy_above_hull_meV_per_atom": 0, "magnetic_order": "none"}, "notes_on_the_results": {"notes": ["Within 1.5 eV of the Fermi level the density of states, per eV and atom and averaged over about 0.1 eV, is highest (1.00) at the lower end of that range. Within 1.5 eV of the Fermi level it is lowest (0.23) at −0.05 eV."]}, "run_times": {"this_property": ["Our DFT code, r²SCAN single point with density of states (4 atoms, 10×10×10 k-mesh, 18×18×18 k-mesh for the density of states): 58 s on 4 vCPUs (AMD EPYC)."]}}